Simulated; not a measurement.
{"material": "amorphous Ga₂Si₂O₇ on Si", "family": "amorphous insulators on silicon, germanium and other cubic channels", "design": {"channel": "Si", "host": "Ga", "guest": "Si", "share": 0.5, "nitrogen": 0}, "what": "one periodic stack of amorphous Ga₂Si₂O₇ and Si(001), with two interfaces", "formula": "Ga24O100Si112", "method": "A stack is periodic, with two abrupt interfaces on Si(001), and has no native oxide, interlayer, hydrogen or fixed charge. The insulator has just enough extra anions to take the electrons of the faces' cut bonds. The insulator was melted and quenched between the faces by the learned potential PET-MAD, with every mass set to 25 u, under restraints that keep the channel whole, its back bonds free of anions, the anions apart and the film unpolarised. Then r²SCAN relaxed it for up to about eight steps at one k-point, with the channel's inner planes held, and lined up the two sides by the potentials at their atoms. The insulator's edges are medians over 6 cells of the glass alone, which PET-MAD quenched and r²SCAN relaxed. They are from PBE0 with 1/ε∞ of exact exchange, in one snapshot of PET-MAD's zero-point and 300 K vibrations. The channel's edges are HSE06's at r²SCAN's lattice, with the valence edge raised as spin–orbit coupling raises r²SCAN's. The code is our DFT code, but for the channel's lattice and spin–orbit shift and the glass's ε∞, which are VASP's.", "check_against_measurements": {"summary": "This method failed its check, against internal photoemission from one group on 12 channels and photoemission from seven groups on silicon. Between channels, a change in the insulator's conduction edge over the channel's valence edge was 0.68 eV off (root mean square), where 0.5 was allowed and predicting no change gives 0.70. A change of insulator was 0.69 eV off for electrons, against 0.64, and 0.87 for holes, against 0.92. Without silica, both were about twice as far off as predicting no change. Against internal photoemission, the conduction edges of insulators other than silica lay 0.5 eV too low on silicon, on average, and 0.5 eV too high on germanium. Barriers for holes were 0.7 eV too high on average, and Al₂O₃'s and HfO₂'s on silicon 0.9 to 2.3 eV too high. Nine of the alloy channels weren't compared, SiGe among them. The channel's gap, which the barrier for electrons subtracts, is unchecked, as are the density, the permittivity and the bonds.", "properties": {}}, "caveats": ["The potential feels no long-range field, and it sets where the ions near the interface end up, and so the interface's dipole. Melting eight pairs again in r²SCAN moved their mean barriers by up to 0.7 eV, and the standard errors leave that out.", "A stack has a gap if r²SCAN gives it over 0.3 eV at its one k-point. The others are averaged in, and the mean is unsound if they are the majority.", "By our own rule, a cell is partly crystallised if its cations' strongest Bragg peak is over half a perfect crystal's. Glassy ones have 0.15 to 0.4 of it, and some lie between.", "The hybrid's gaps of these glasses can miss those of real films by about 2 eV either way. Silica's is 9.9 eV against a measured 8.9 (Afanas'ev and Stesmans, 2000)."], "against_photoemission": "This very pair wasn't compared. In the check's Si₀.₆Hf₀.₄O₂ on Si, the insulator's conduction edge over the channel's valence edge is 0.28 eV above one group's measured value, and the barrier for holes is 1.22 eV above one group's measured value. In the check's SiO₂ on Si, the insulator's conduction edge over the channel's valence edge is 0.11 eV below the median of 3 series of measurements (whose values span 0.2 eV), and the barrier for holes is 1.13 eV above the median of 5 series of measurements (whose values span 0.5 eV). This design may miss by another amount.", "this_stack": {"electron_barrier_ev": 0.452, "hole_barrier_ev": 5.268, "r2scan_gap_at_one_k_point_ev": 0.697}, "mean_of_all_stacks": {"electron_barrier_ev": null, "hole_barrier_ev": null, "percent_with_a_gap": 40.0}, "partly_crystallised": false, "strongest_bragg_peak_of_the_cations": 0.209, "mean_atom_of_the_channel_faces": {"bonds_to_insulator_anions": 2.062, "bonds_to_insulator_cations": 0.0, "bonds_along_the_face": 0.0, "share_with_under_four_bonds": 0.0}, "largest_force_left_ev_angstrom": 0.053, "quench_ps": 14.7, "structure_from_learned_potential": {"lattice_angstrom": [[10.88, 0.0, 0.0], [0.0, 10.88, 0.0], [0.0, 0.0, 32.182]], "sites_fractional": [["Si", 0.9954, 0.9714, 0.4295], ["Si", 0.2678, 0.2689, 0.4188], ["Si", 0.0204, 0.5108, 0.4178], ["Si", 0.2205, 0.7207, 0.424], ["Si", 0.5214, 0.0124, 0.4273], ["Si", 0.7335, 0.2199, 0.4265], ["Si", 0.4723, 0.4736, 0.4154], ["Si", 0.7749, 0.7742, 0.4299], ["Si", 0.1292, 0.3745, 0.3759], ["Si", 0.3765, 0.1158, 0.3826], ["Si", 0.1225, 0.8676, 0.3811], ["Si", 0.3691, 0.6264, 0.3794], ["Si", 0.6306, 0.3673, 0.3818], ["Si", 0.8846, 0.1196, 0.3861], ["Si", 0.629, 0.8721, 0.3845], ["Si", 0.8717, 0.6274, 0.3831], ["Si", 0.9976, 0.2461, 0.3391], ["Si", 0.2484, 0.9965, 0.3396], ["Si", 0.9955, 0.7483, 0.3383], ["Si", 0.2509, 0.5023, 0.3356], ["Si", 0.4998, 0.2452, 0.3391], ["Si", 0.7531, 0.9996, 0.3408], ["Si", 0.5021, 0.7517, 0.34], ["Si", 0.7495, 0.5, 0.3399], ["Si", 0.125, 0.125, 0.2958], ["Si", 0.375, 0.375, 0.2958], ["Si", 0.125, 0.625, 0.2958], ["Si", 0.375, 0.875, 0.2958], ["Si", 0.625, 0.125, 0.2958], ["Si", 0.875, 0.375, 0.2958], ["Si", 0.625, 0.625, 0.2958], ["Si", 0.875, 0.875, 0.2958], ["Si", 0.0, 0.0, 0.2535], ["Si", 0.25, 0.25, 0.2535], ["Si", 0.0, 0.5, 0.2535], ["Si", 0.25, 0.75, 0.2535], ["Si", 0.5, 0.0, 0.2535], ["Si", 0.75, 0.25, 0.2535], ["Si", 0.5, 0.5, 0.2535], ["Si", 0.75, 0.75, 0.2535], ["Si", 0.125, 0.375, 0.2113], ["Si", 0.375, 0.125, 0.2113], ["Si", 0.125, 0.875, 0.2113], ["Si", 0.375, 0.625, 0.2113], ["Si", 0.625, 0.375, 0.2113], ["Si", 0.875, 0.125, 0.2113], ["Si", 0.625, 0.875, 0.2113], ["Si", 0.875, 0.625, 0.2113], ["Si", 0.0, 0.25, 0.169], ["Si", 0.25, 0.0, 0.169], ["Si", 0.0, 0.75, 0.169], ["Si", 0.25, 0.5, 0.169], ["Si", 0.5, 0.25, 0.169], ["Si", 0.75, 0.0, 0.169], ["Si", 0.5, 0.75, 0.169], ["Si", 0.75, 0.5, 0.169], ["Si", 0.125, 0.125, 0.1268], ["Si", 0.375, 0.375, 0.1268], ["Si", 0.125, 0.625, 0.1268], ["Si", 0.375, 0.875, 0.1268], ["Si", 0.625, 0.125, 0.1268], ["Si", 0.875, 0.375, 0.1268], ["Si", 0.625, 0.625, 0.1268], ["Si", 0.875, 0.875, 0.1268], ["Si", 0.0032, 0.995, 0.0861], ["Si", 0.2509, 0.255, 0.0837], ["Si", 0.9966, 0.5054, 0.082], ["Si", 0.2499, 0.7522, 0.084], ["Si", 0.4888, 0.0083, 0.0848], ["Si", 0.7439, 0.2604, 0.0872], ["Si", 0.4979, 0.506, 0.0822], ["Si", 0.753, 0.7465, 0.0828], ["Si", 0.1319, 0.385, 0.0416], ["Si", 0.3708, 0.1361, 0.038], ["Si", 0.1265, 0.8762, 0.0409], ["Si", 0.3781, 0.6393, 0.0388], ["Si", 0.6278, 0.3818, 0.0411], ["Si", 0.8808, 0.1369, 0.0524], ["Si", 0.6155, 0.8756, 0.0474], ["Si", 0.8806, 0.6333, 0.0347], ["Si", 0.0192, 0.2325, 0.0076], ["Si", 0.2283, 0.019, 0.9981], ["Si", 0.0401, 0.7363, 0.9912], ["Si", 0.2434, 0.5229, 0.9972], ["Si", 0.5344, 0.2316, 0.9985], ["Si", 0.733, 0.0265, 0.0187], ["Si", 0.4711, 0.8041, 0.9982], ["Si", 0.7365, 0.5149, 0.9959], ["Si", 0.091, 0.5052, 0.7157], ["O", 0.6612, 0.668, 0.8773], ["O", 0.6161, 0.4638, 0.828], ["Si", 0.7796, 0.1754, 0.8732], ["Si", 0.1384, 0.7764, 0.5924], ["Ga", 0.2875, 0.8814, 0.7546], ["O", 0.3942, 0.294, 0.8817], ["Si", 0.301, 0.1764, 0.8728], ["Ga", 0.5673, 0.6459, 0.9286], ["O", 0.6291, 0.3938, 0.5119], ["O", 0.9101, 0.9407, 0.7738], ["Ga", 0.8051, 0.5073, 0.5736], ["O", 0.6477, 0.2232, 0.8509], ["O", 0.8086, 0.6812, 0.6451], ["Si", 0.7363, 0.2937, 0.5193], ["O", 0.2829, 0.9862, 0.7049], ["Si", 0.5275, 0.4998, 0.5056], ["O", 0.4616, 0.553, 0.7303], ["Ga", 0.1439, 0.9803, 0.6673], ["O", 0.8196, 0.8181, 0.8365], ["Si", 0.041, 0.952, 0.749], ["O", 0.9092, 0.481, 0.6187], ["Ga", 0.4391, 0.0344, 0.5204], ["Si", 0.7202, 0.7877, 0.6653], ["O", 0.0718, 0.9989, 0.4737], ["Ga", 0.8282, 0.4817, 0.7397], ["Ga", 0.3551, 0.9085, 0.9249], ["O", 0.3727, 0.9396, 0.7974], ["O", 0.4505, 0.1558, 0.6869], ["O", 0.4876, 0.3027, 0.5907], ["O", 0.9485, 0.2769, 0.9659], ["Si", 0.9798, 0.3818, 0.7963], ["O", 0.044, 0.2367, 0.5312], ["O", 0.0181, 0.9998, 0.7023], ["O", 0.0834, 0.2819, 0.7885], ["Ga", 0.6608, 0.3243, 0.8012], ["O", 0.2688, 0.0127, 0.5222], ["O", 0.7677, 0.4034, 0.6946], ["Ga", 0.8136, 0.3274, 0.6462], ["Si", 0.1006, 0.2845, 0.6581], ["O", 0.5246, 0.2694, 0.9498], ["O", 0.2809, 0.7893, 0.8967], ["O", 0.6261, 0.6014, 0.9777], ["O", 0.8419, 0.2968, 0.8929], ["O", 0.9971, 0.4896, 0.7575], ["O", 0.2616, 0.6906, 0.5884], ["Ga", 0.6104, 0.1634, 0.5969], ["O", 0.3399, 0.6507, 0.6626], ["O", 0.4703, 0.7877, 0.6047], ["Si", 0.0714, 0.5147, 0.8753], ["O", 0.3749, 0.3688, 0.4307], ["O", 0.2156, 0.5731, 0.7274], ["O", 0.9541, 0.4318, 0.4537], ["O", 0.5176, 0.54, 0.458], ["Si", 0.7099, 0.8152, 0.8686], ["O", 0.1998, 0.2282, 0.4604], ["Si", 0.4086, 0.2985, 0.5445], ["Ga", 0.1139, 0.7843, 0.8966], ["O", 0.1968, 0.1619, 0.6669], ["Ga", 0.5056, 0.8543, 0.811], ["O", 0.7807, 0.2442, 0.4744], ["Si", 0.1903, 0.178, 0.7842], ["Si", 0.9395, 0.6138, 0.6413], ["O", 0.3722, 0.916, 0.9864], ["O", 0.7621, 0.8579, 0.9133], ["O", 0.2765, 0.2054, 0.7441], ["O", 0.6846, 0.4283, 0.6061], ["O", 0.048, 0.6574, 0.8695], ["O", 0.6987, 0.0929, 0.7404], ["Ga", 0.5343, 0.1893, 0.9003], ["O", 0.2591, 0.7851, 0.4672], ["O", 0.2813, 0.1734, 0.8233], ["O", 0.4012, 0.0703, 0.8932], ["O", 0.21, 0.9901, 0.9461], ["O", 0.8335, 0.3569, 0.7847], ["O", 0.112, 0.3669, 0.7005], ["Si", 0.3849, 0.6692, 0.615], ["O", 0.5884, 0.8932, 0.8582], ["O", 0.9895, 0.4472, 0.8394], ["O", 0.4867, 0.9601, 0.473], ["O", 0.8832, 0.875, 0.4408], ["O", 0.7149, 0.1923, 0.5544], ["O", 0.7042, 0.0947, 0.9105], ["Ga", 0.0864, 0.0482, 0.911], ["O", 0.5676, 0.6233, 0.529], ["O", 0.5249, 0.0173, 0.5789], ["O", 0.689, 0.5668, 0.7476], ["O", 0.5206, 0.3997, 0.6663], ["Ga", 0.9969, 0.3884, 0.505], ["O", 0.3172, 0.4656, 0.9583], ["O", 0.4995, 0.7897, 0.9464], ["O", 0.1131, 0.1247, 0.9944], ["O", 0.5994, 0.723, 0.684], ["Si", 0.3139, 0.1345, 0.7019], ["O", 0.9951, 0.5815, 0.6873], ["O", 0.5907, 0.3105, 0.7487], ["O", 0.1393, 0.624, 0.9834], ["O", 0.7987, 0.6521, 0.5486], ["Ga", 0.341, 0.4461, 0.9034], ["O", 0.684, 0.2002, 0.648], ["Ga", 0.5906, 0.4503, 0.7147], ["Si", 0.8999, 0.3722, 0.9319], ["Ga", 0.1644, 0.1436, 0.5067], ["Ga", 0.9264, 0.947, 0.8332], ["O", 0.1669, 0.8955, 0.6218], ["Ga", 0.5725, 0.7007, 0.7403], ["Si", 0.5378, 0.4273, 0.6185], ["O", 0.7999, 0.8567, 0.6996], ["O", 0.0229, 0.7995, 0.9464], ["Si", 0.5803, 0.8767, 0.5905], ["O", 0.406, 0.4361, 0.5254], ["O", 0.4769, 0.1958, 0.5177], ["Si", 0.3462, 0.6303, 0.7118], ["O", 0.2713, 0.2516, 0.5521], ["O", 0.0931, 0.4814, 0.5377], ["O", 0.6803, 0.8836, 0.6274], ["O", 0.1172, 0.0511, 0.7782], ["O", 0.961, 0.2429, 0.6496], ["Ga", 0.6089, 0.1803, 0.705], ["O", 0.8574, 0.1011, 0.8401], ["O", 0.5013, 0.6782, 0.8137], ["Si", 0.6863, 0.7135, 0.5237], ["O", 0.6422, 0.8396, 0.5463], ["O", 0.4772, 0.5504, 0.8898], ["O", 0.2123, 0.4747, 0.8707], ["O", 0.7196, 0.7337, 0.4751], ["O", 0.0647, 0.9309, 0.8672], ["O", 0.7919, 0.4517, 0.9536], ["O", 0.6353, 0.1206, 0.9973], ["O", 0.0099, 0.461, 0.918], ["O", 0.6233, 0.1211, 0.4331], ["O", 0.4606, 0.5445, 0.6029], ["O", 0.6247, 0.8405, 0.768], ["O", 0.1211, 0.6113, 0.4353], ["O", 0.384, 0.7571, 0.7348], ["O", 0.0946, 0.8177, 0.547], ["Si", 0.5595, 0.5847, 0.8463], ["Ga", 0.1723, 0.8786, 0.5028], ["Si", 0.8019, 0.9888, 0.9322], ["O", 0.1699, 0.1843, 0.8946], ["Ga", 0.1411, 0.352, 0.5676], ["O", 0.1273, 0.8317, 0.7513], ["O", 0.8467, 0.3857, 0.5358], ["O", 0.9241, 0.0597, 0.9198], ["Ga", 0.7509, 0.9385, 0.7452], ["O", 0.8032, 0.9601, 0.9804], ["O", 0.0336, 0.6939, 0.6152], ["O", 0.1623, 0.3641, 0.6224]]}, "structure_after_r2scan": {"lattice_angstrom": [[10.88, 0.0, 0.0], [0.0, 10.88, 0.0], [0.0, 0.0, 32.182]], "sites_fractional": [["Si", 0.9952, 0.9678, 0.4267], ["Si", 0.2698, 0.2692, 0.4176], ["Si", 0.0226, 0.5107, 0.4169], ["Si", 0.2235, 0.7175, 0.4222], ["Si", 0.5233, 0.0113, 0.425], ["Si", 0.7329, 0.2178, 0.4251], ["Si", 0.4763, 0.4691, 0.4146], ["Si", 0.7775, 0.7724, 0.4278], ["Si", 0.1307, 0.3742, 0.3755], ["Si", 0.3769, 0.1152, 0.3822], ["Si", 0.1255, 0.8653, 0.3801], ["Si", 0.3736, 0.6238, 0.3795], ["Si", 0.6326, 0.3649, 0.3808], ["Si", 0.8858, 0.1197, 0.3857], ["Si", 0.6311, 0.8706, 0.3838], ["Si", 0.8726, 0.6252, 0.3827], ["Si", 0.9985, 0.2466, 0.3386], ["Si", 0.2489, 0.9969, 0.3389], ["Si", 0.9955, 0.7475, 0.3378], ["Si", 0.2521, 0.5027, 0.3355], ["Si", 0.4996, 0.2446, 0.3385], ["Si", 0.7538, 0.9997, 0.3402], ["Si", 0.5026, 0.7513, 0.3394], ["Si", 0.7499, 0.4996, 0.3391], ["Si", 0.125, 0.125, 0.2958], ["Si", 0.375, 0.375, 0.2958], ["Si", 0.125, 0.625, 0.2958], ["Si", 0.375, 0.875, 0.2958], ["Si", 0.625, 0.125, 0.2958], ["Si", 0.875, 0.375, 0.2958], ["Si", 0.625, 0.625, 0.2958], ["Si", 0.875, 0.875, 0.2958], ["Si", 0.0, 0.0, 0.2535], ["Si", 0.25, 0.25, 0.2535], ["Si", 0.0, 0.5, 0.2535], ["Si", 0.25, 0.75, 0.2535], ["Si", 0.5, 0.0, 0.2535], ["Si", 0.75, 0.25, 0.2535], ["Si", 0.5, 0.5, 0.2535], ["Si", 0.75, 0.75, 0.2535], ["Si", 0.125, 0.375, 0.2113], ["Si", 0.375, 0.125, 0.2113], ["Si", 0.125, 0.875, 0.2113], ["Si", 0.375, 0.625, 0.2113], ["Si", 0.625, 0.375, 0.2113], ["Si", 0.875, 0.125, 0.2113], ["Si", 0.625, 0.875, 0.2113], ["Si", 0.875, 0.625, 0.2113], ["Si", 0.0, 0.25, 0.169], ["Si", 0.25, 0.0, 0.169], ["Si", 0.0, 0.75, 0.169], ["Si", 0.25, 0.5, 0.169], ["Si", 0.5, 0.25, 0.169], ["Si", 0.75, 0.0, 0.169], ["Si", 0.5, 0.75, 0.169], ["Si", 0.75, 0.5, 0.169], ["Si", 0.125, 0.125, 0.1268], ["Si", 0.375, 0.375, 0.1268], ["Si", 0.125, 0.625, 0.1268], ["Si", 0.375, 0.875, 0.1268], ["Si", 0.625, 0.125, 0.1268], ["Si", 0.875, 0.375, 0.1268], ["Si", 0.625, 0.625, 0.1268], ["Si", 0.875, 0.875, 0.1268], ["Si", 0.0033, 0.994, 0.086], ["Si", 0.251, 0.2538, 0.0835], ["Si", 0.9968, 0.5039, 0.082], ["Si", 0.2507, 0.751, 0.0839], ["Si", 0.4892, 0.0064, 0.0848], ["Si", 0.7459, 0.2574, 0.0868], ["Si", 0.4993, 0.5041, 0.0823], ["Si", 0.7531, 0.7449, 0.0828], ["Si", 0.1293, 0.3817, 0.0412], ["Si", 0.3698, 0.132, 0.0378], ["Si", 0.1248, 0.8723, 0.0408], ["Si", 0.3773, 0.6347, 0.0387], ["Si", 0.6264, 0.377, 0.0406], ["Si", 0.8786, 0.1312, 0.0509], ["Si", 0.614, 0.8718, 0.0473], ["Si", 0.8791, 0.6294, 0.0341], ["Si", 0.0178, 0.2281, 0.007], ["Si", 0.2255, 0.015, 0.9984], ["Si", 0.0378, 0.7316, 0.9921], ["Si", 0.2409, 0.5196, 0.9975], ["Si", 0.5322, 0.2265, 0.9986], ["Si", 0.7297, 0.0213, 0.0174], ["Si", 0.4705, 0.7975, 0.9983], ["Si", 0.7361, 0.5076, 0.9957], ["Si", 0.0905, 0.4964, 0.7137], ["O", 0.6573, 0.6589, 0.8759], ["O", 0.6126, 0.4561, 0.8256], ["Si", 0.7757, 0.1658, 0.8724], ["Si", 0.1505, 0.7696, 0.5905], ["Ga", 0.2868, 0.8697, 0.7519], ["O", 0.3903, 0.2836, 0.8808], ["Si", 0.2981, 0.165, 0.8718], ["Ga", 0.564, 0.6357, 0.9283], ["O", 0.6378, 0.3951, 0.5155], ["O", 0.9094, 0.9318, 0.7724], ["Ga", 0.8156, 0.5009, 0.5719], ["O", 0.6455, 0.2149, 0.8493], ["O", 0.819, 0.6814, 0.641], ["Si", 0.7436, 0.291, 0.5186], ["O", 0.2821, 0.9789, 0.7036], ["Si", 0.5343, 0.4972, 0.5051], ["O", 0.4657, 0.545, 0.7278], ["Ga", 0.1454, 0.9713, 0.6652], ["O", 0.8178, 0.805, 0.8335], ["Si", 0.0398, 0.942, 0.7472], ["O", 0.9195, 0.4791, 0.6169], ["Ga", 0.4371, 0.0349, 0.5162], ["Si", 0.7266, 0.7811, 0.6625], ["O", 0.0726, 0.9937, 0.4719], ["Ga", 0.8311, 0.4727, 0.7381], ["Ga", 0.351, 0.8986, 0.9259], ["O", 0.3721, 0.9274, 0.7945], ["O", 0.448, 0.1496, 0.6857], ["O", 0.4984, 0.298, 0.5891], ["O", 0.9482, 0.2694, 0.9646], ["Si", 0.9799, 0.3738, 0.7952], ["O", 0.0511, 0.2317, 0.5296], ["O", 0.0187, 0.9871, 0.7], ["O", 0.0823, 0.2728, 0.7875], ["Ga", 0.66, 0.3155, 0.8007], ["O", 0.2686, 0.0106, 0.5195], ["O", 0.7726, 0.3921, 0.6934], ["Ga", 0.812, 0.3163, 0.6444], ["Si", 0.0978, 0.2758, 0.6559], ["O", 0.5175, 0.2631, 0.9494], ["O", 0.2758, 0.783, 0.8964], ["O", 0.6279, 0.5966, 0.977], ["O", 0.838, 0.2875, 0.8918], ["O", 0.9988, 0.4813, 0.7561], ["O", 0.2732, 0.6836, 0.5853], ["Ga", 0.6147, 0.1559, 0.5943], ["O", 0.3462, 0.6393, 0.6593], ["O", 0.4792, 0.7818, 0.6029], ["Si", 0.0695, 0.5066, 0.8747], ["O", 0.3765, 0.3681, 0.431], ["O", 0.2196, 0.5587, 0.7235], ["O", 0.9568, 0.4334, 0.4537], ["O", 0.5292, 0.531, 0.4571], ["Si", 0.7085, 0.8042, 0.8662], ["O", 0.2011, 0.2307, 0.4599], ["Si", 0.4151, 0.295, 0.5435], ["Ga", 0.109, 0.7759, 0.8977], ["O", 0.1936, 0.1538, 0.6658], ["Ga", 0.5029, 0.8401, 0.8091], ["O", 0.782, 0.2455, 0.4729], ["Si", 0.1888, 0.1684, 0.783], ["Si", 0.9483, 0.6104, 0.6392], ["O", 0.3727, 0.9103, 0.9858], ["O", 0.7625, 0.8507, 0.91], ["O", 0.274, 0.198, 0.7428], ["O", 0.6971, 0.4194, 0.6067], ["O", 0.0475, 0.6496, 0.8691], ["O", 0.6942, 0.0781, 0.7375], ["Ga", 0.5293, 0.179, 0.9011], ["O", 0.2651, 0.7812, 0.4656], ["O", 0.2798, 0.1618, 0.822], ["O", 0.3981, 0.0599, 0.8923], ["O", 0.2071, 0.9829, 0.9462], ["O", 0.8337, 0.3494, 0.7834], ["O", 0.1032, 0.3571, 0.6986], ["Si", 0.3957, 0.6619, 0.6123], ["O", 0.5894, 0.8841, 0.8547], ["O", 0.9898, 0.4419, 0.8375], ["O", 0.4861, 0.9555, 0.4705], ["O", 0.8855, 0.8722, 0.4402], ["O", 0.723, 0.1884, 0.5536], ["O", 0.6975, 0.0856, 0.909], ["Ga", 0.0809, 0.0395, 0.912], ["O", 0.5694, 0.6242, 0.5274], ["O", 0.5295, 0.0124, 0.5778], ["O", 0.6925, 0.5587, 0.7449], ["O", 0.5266, 0.3908, 0.6648], ["Ga", 0.0062, 0.3853, 0.5033], ["O", 0.3146, 0.4608, 0.9582], ["O", 0.4965, 0.7797, 0.9458], ["O", 0.113, 0.1222, 0.9926], ["O", 0.6065, 0.7106, 0.6799], ["Si", 0.3115, 0.1273, 0.7006], ["O", 0.9963, 0.578, 0.6865], ["O", 0.5937, 0.3, 0.7474], ["O", 0.1382, 0.6208, 0.9822], ["O", 0.8023, 0.6443, 0.5466], ["Ga", 0.3377, 0.4352, 0.9038], ["O", 0.6838, 0.1895, 0.6466], ["Ga", 0.5944, 0.4394, 0.7136], ["Si", 0.8955, 0.3634, 0.9311], ["Ga", 0.1558, 0.1317, 0.5012], ["Ga", 0.9229, 0.936, 0.8326], ["O", 0.1807, 0.8882, 0.6203], ["Ga", 0.5769, 0.6909, 0.7357], ["Si", 0.5483, 0.4196, 0.6172], ["O", 0.8019, 0.8439, 0.6992], ["O", 0.018, 0.795, 0.9468], ["Si", 0.5872, 0.8736, 0.5886], ["O", 0.4124, 0.4327, 0.5245], ["O", 0.4846, 0.1929, 0.5165], ["Si", 0.3493, 0.6193, 0.7086], ["O", 0.2818, 0.2466, 0.554], ["O", 0.1008, 0.4755, 0.5375], ["O", 0.6849, 0.881, 0.6264], ["O", 0.1157, 0.042, 0.7759], ["O", 0.9591, 0.2331, 0.6461], ["Ga", 0.6078, 0.1703, 0.7029], ["O", 0.8517, 0.0892, 0.839], ["O", 0.4937, 0.6672, 0.8136], ["Si", 0.6914, 0.7097, 0.5218], ["O", 0.6524, 0.8361, 0.5454], ["O", 0.4752, 0.5384, 0.8894], ["O", 0.2098, 0.464, 0.8706], ["O", 0.7237, 0.7301, 0.4734], ["O", 0.058, 0.9219, 0.8676], ["O", 0.7879, 0.4422, 0.953], ["O", 0.6344, 0.1163, 0.9951], ["O", 0.0044, 0.4525, 0.9163], ["O", 0.6226, 0.1208, 0.4342], ["O", 0.4757, 0.5391, 0.6013], ["O", 0.6228, 0.8275, 0.7655], ["O", 0.1221, 0.6116, 0.4349], ["O", 0.3839, 0.7479, 0.7307], ["O", 0.103, 0.8126, 0.5459], ["Si", 0.555, 0.5746, 0.8458], ["Ga", 0.177, 0.8726, 0.5005], ["Si", 0.7969, 0.9801, 0.931], ["O", 0.1654, 0.1716, 0.8924], ["Ga", 0.1489, 0.3431, 0.5659], ["O", 0.1262, 0.8215, 0.7493], ["O", 0.8574, 0.3783, 0.5353], ["O", 0.9179, 0.0548, 0.9194], ["Ga", 0.7506, 0.9264, 0.7443], ["O", 0.7934, 0.9486, 0.9788], ["O", 0.049, 0.6888, 0.6154], ["O", 0.1628, 0.3556, 0.6213]]}, "definitions": "The barrier for holes is the channel's valence edge less the insulator's, and that for electrons is the insulator's conduction edge less the channel's. By our own rule, the glass's valence edge passes over one filled level for every 20 anions, which in oxides usually puts it 0.2 to 0.7 eV under the highest, and with nitrogen can put it further. Its conduction edge passes over up to as many empty levels that are spread over fewer than ten atoms.", "notes_on_the_results": {"why_null": "Most of this design's stacks have no gap, so charge can cross their interfaces and pin the line-up. The mean barriers are left null, as are those of each stack with no gap."}, "run_times": ["r²SCAN and HSE06 on the channel's crystal in our DFT code (8 atoms): 26 s on 16 vCPUs (Intel Xeon).", "melt, quench and vibrations of the glass with PET-MAD, 6 runs (121 atoms): 2,472 to 2,570 s each on 4 vCPUs (AMD EPYC).", "r²SCAN relaxation of the glass in our DFT code, 6 runs (121 atoms): 271 to 536 s each on 16 vCPUs (AMD EPYC, Intel Xeon).", "levels of the glass in our DFT code, once with HSE06 and twice with dielectric-dependent PBE0, 6 runs (121 atoms): 306 to 722 s each on 16 vCPUs (AMD EPYC).", "melt and quench of the insulator on the channel with PET-MAD, 10 runs (236 atoms): 532 to 1,524 s each on 16 vCPUs (AMD EPYC, Intel Xeon).", "r²SCAN relaxation of the stack in our DFT code, 10 runs (236 atoms): 128 to 621 s each on 16 vCPUs (AMD EPYC, Intel Xeon)."]}